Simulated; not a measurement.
{"formula": "RuS2", "space_group": "Pa-3", "property": "electric field gradients and quadrupole couplings", "method": {"name": "r²SCAN", "program": "our DFT code", "known_error": "In our tests on 74 crystals, 83 quadrupole couplings of various elements lay typically 10% from the measured ones, and within 25% four times in five, though small ones can be far off."}, "notes": ["The gradients are for atoms at rest. Vzz is the tensor's principal value of largest size. A coupling is the size of eQVzz/h, for the isotope's tabulated quadrupole moment Q (Stone, IAEA, INDC(NDS)-0833, 2021)."], "values": {"sites": {"Ru": {"Vzz_1e21_V_per_m2": -4.58, "asymmetry": 0.0, "isotope": "101Ru", "quadrupole_coupling_size_MHz": 51.0, "highest_NQR_line_MHz": 15.3}, "S": {"Vzz_1e21_V_per_m2": 15.6, "asymmetry": 0.0, "Vzz_axis": "along ⟨111⟩ (towards a neighbouring S)", "isotope": "33S", "quadrupole_coupling_size_MHz": 26.3, "highest_NQR_line_MHz": 13.1}}}, "structure": {"cell": {"a": 5.632}, "sites": [["Ru", "4a", 0, 0, 0], ["S", "8c", 0.3878, 0.3878, 0.3878]], "relaxed_in": "r²SCAN", "starting_structure": "a measured one from the Crystallography Open Database"}, "ground_state": {"method": "r²SCAN", "program": "our DFT code", "energy_above_hull_meV_per_atom": 0, "magnetic_order": "none"}, "notes_on_the_results": {"notes": ["By Löwdin's projections, S's p orbital along the axis of Vzz holds 1.16 electrons, and the two across it 1.53 each on average. These counts move charge from anions to cations, so they compare only between sites with like neighbours, and to about 0.03 electron. They can explain a change of tens of percent in a gradient, but no smaller one.", "The remaining notes are on the crystal's structure and ground state.", "An estimate puts this formula's other structure higher. It rests on a stored DFT result in ABINIT's r²SCAN, shifted by a fit to the scale of our DFT code's r²SCAN. Only the shift depends on a structure that a learned potential relaxed.", "At its size, the gap in r²SCAN is typically 20 to 40% too narrow, by our tests, and can be under half the real one."]}, "run_times": {"this_property": ["Our DFT code, r²SCAN single point with electric field gradients (12 atoms, 250 k-points): 3 s on 4 vCPUs (AMD EPYC).", "Our DFT code, r²SCAN single point (12 atoms, 250 k-points): 4 s on 4 vCPUs (AMD EPYC).", "Together these used 28 vCPU-seconds."]}}